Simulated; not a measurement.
{"formula": "KCrO2", "space_group": "R-3m", "property": "surface energy and band edges", "of": {"face": "(1 0 -1 4)", "termination": "O, with KCr at 0.24 Å beneath it as cut"}, "method": {"name": "r²SCAN+U (U = 1 eV on Cr) on a slab, with HSE06 for the band edges that are marked so", "program": "dft", "known_error": "Magnets with a gap are untested, and on ten faces of other crystals ionisation energies were on average 0.8 eV too low in r²SCAN and 0.4 eV off in HSE06, and up to 1.7 and 1.1 too low. No slab in those tests had a U."}, "notes": ["The slab was started in the crystal's magnetic order, and no other was tried at the face.", "The band edges are the crystal's own, and leave out the face's states in the gap.", "The moments are sizes, for each element's outermost atoms, however deep those lie. Each is within a sphere whose radius is about 0.4 of its atom's shortest bond, so a change in that bond at the face changes the value by that alone.", "With a U, the d or f electrons at a face may have several states, and no other was sought.", "The slab is bare and stoichiometric. A learned potential (PET-OMat) chose its cut and starting positions, from which r²SCAN+U relaxed it, with its middle held. A reconstruction may have been missed.", "The remaining notes are on the crystal's structure and ground state.", "In our tests on oxides, the gap in r²SCAN with a U missed measured ones by 0.5 eV on average, and was about as often too wide as too narrow.", "r²SCAN+U can choose the wrong magnetic order, or give one to a crystal that really has none."], "caution": "Some of these results are doubtful; see the notes after them.", "structure": {"cell": {"a": 3.055, "c": 17.85}, "sites": [["K", "3a", 0, 0, 0], ["Cr", "3b", 0, 0, 0.5], ["O", "6c", 0, 0, 0.2236]], "relaxed_in": "r²SCAN+U (U = 1 eV on Cr)", "starting_structure": "a measured one from the Crystallography Open Database", "slab": {"atoms": 128, "thickness_A": 18.2, "surface_cell": {"a": 7.57, "b": 11.48, "gamma": 103.3}}}, "values": {"surface_energy_J_per_m2": 0.69, "ionisation_energy_eV": 2.98, "electron_affinity_eV": -0.24, "ionisation_energy_hse06_eV": 3.83, "electron_affinity_hse06_eV": -0.73, "filled_surface_states_above_valence_top_eV": 0.15, "tensile_surface_stress_averaged_over_directions_N_per_m": 1.6, "outer_atoms_move_out_from_slab_middle_A": {"O": -0.07}, "moment_within_spheres_of_topmost_atoms_μB": {"Cr": 2.38}, "their_moment_within_spheres_in_the_crystal_μB": {"Cr": 2.49}}, "ground_state": {"method": "r²SCAN+U", "program": "dft", "energy_above_hull_meV_per_atom": 0, "magnetic_order": "antiferromagnetic"}, "notes_on_the_results": {"notes": ["Those differ slightly, which adds to the error of any difference between the runs, and can by itself fail a check.", "The slab's lowest empty level lies 0.9 eV below the crystal's conduction band. It isn't counted as a state of the face, since it is bound by under 0.7 eV, if at all, and so probably spreads into the vacuum.", "The cut breaks 9.5 Cr–O (2.04 Å) and 9.5 K–O (2.63 to 2.64 Å) bonds per nm², for the two new faces together.", "The remaining notes are on the crystal's structure and ground state.", "The lowest calculated mixture of competing phases rests on the fitted energy of Cr, with which that metal's compounds are usually off by 0.1 eV for each of its atoms, and seldom by over 0.3. Alloys and other metal-rich compounds of Cr are left out in r²SCAN+U, and one of them might lower the mixture."]}, "run_times": {"this_property": ["The learned potential PET-OMat, first guess at the structure, which DFT may not use (16 atoms): 9 s on 4 vCPUs (AMD EPYC).", "The learned potential PET-OMat, screening and relaxations of candidate slabs, 4 runs: from 37 s (at most 96 atoms, 1 face) to 5.3 min (at most 96 atoms, 8 faces) on 16 vCPUs (AMD EPYC), summing to 10 min.", "r²SCAN+U relaxation in a fixed cell, 4 runs (spin-polarised, cell with vacuum): from 25 s (32 atoms, 9 k-points, 6 steps) to 2.3 min (128 atoms, 6 k-points, 4 steps) on 16 vCPUs (AMD EPYC), summing to 5.2 min.", "r²SCAN+U single point, 7 runs (spin-polarised): from 14 s (32 atoms, 48 k-points) to 1.8 min (128 atoms, 6 k-points, cell with vacuum) on 16 vCPUs (AMD EPYC), summing to 6.3 min.", "r²SCAN+U single point, 2 runs (spin-polarised): 15 s (16 atoms, 66 k-points) and 30 s (32 atoms, 4 k-points, cell with vacuum) on 4 vCPUs (AMD EPYC).", "r²SCAN+U single point with band energies, 2 runs (spin-polarised, cell with vacuum): 2.3 min (64 atoms, 16 k-points, bands at 20 k-points) and 4.5 min (128 atoms, 6 k-points, bands at 17 k-points) on 16 vCPUs (AMD EPYC).", "r²SCAN+U single point with band energies, 2 runs (16 atoms, bands at 1 k-point, spin-polarised): 10 s (36 k-points) and 10 s (40 k-points) on 4 vCPUs (AMD EPYC).", "HSE06 single point with band energies (16 atoms, 36 k-points, bands at 5 k-points, spin-polarised): 40 s on 16 vCPUs (AMD EPYC).", "HSE06 single point, 2 runs (4 k-points, spin-polarised, cell with vacuum): 55 s (32 atoms) and 5.7 min (80 atoms) on 16 vCPUs (AMD EPYC).", "r²SCAN+U relaxation in a fixed cell, with its SCF unconverged (32 atoms, 12 k-points, spin-polarised, cell with vacuum): 5.2 min on 16 vCPUs (AMD EPYC).", "r²SCAN+U relaxation in a fixed cell, 3 runs (spin-polarised, cell with vacuum): from 7.4 min (32 atoms, 48 k-points, 3 steps) to 25 min (48 atoms, 48 k-points, 3 steps) on 16 vCPUs (AMD EPYC), summing to 43 min.", "r²SCAN+U single point (32 atoms, 108 k-points, spin-polarised, cell with vacuum): 9.3 min on 16 vCPUs (AMD EPYC).", "r²SCAN+U single point (48 atoms, 108 k-points, spin-polarised, cell with vacuum): 14 min on 32 vCPUs (AMD EPYC).", "r²SCAN+U single point with band energies (48 atoms, 108 k-points, bands at 23 k-points, spin-polarised, cell with vacuum): 19 min on 32 vCPUs (AMD EPYC).", "Together these used 42 vCPU-hours.", "These runs were for 3 cuts of its faces together."]}}